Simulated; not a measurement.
{"formula": "W3Mo13", "space_group": "Amm2", "property": "relaxed structure and formation energy", "method": {"name": "r²SCAN", "program": "dft", "known_error": "On alloys and other crystals with few anions or none in our tests, it missed measured formation enthalpies by 0.05 eV per atom and volumes by 1.5% on average. Its competing phases and elements may have used any of our builds. Put on one zero, their energies agreed within 0.13 meV per atom in nine of ten, but about one magnetic run in fifty ended in another state."}, "notes": ["A learned potential took the relaxation's first steps, and DFT finished it. No distortion of lower symmetry was looked for, except any that an order of spins or orbitals brings, so the crystal may be unstable against one.", "The values with spin–orbit coupling rest on a further run, with no atom moved. All the others leave it out.", "The hull is built from a list of measured and predicted phases of these elements, in the same method. Most of those were relaxed by a learned potential and then loosely by DFT, which in a few left the potential's cell as it was.", "In our tests the cohesive energies of 22 transition metals missed by 0.4 eV per atom on average, and a compound carries its elements' errors in proportion.", "The states at the Fermi level are averaged over about 0.1 eV.", "A label such as W1 counts that element's sites, in the structure's order.", "The formation energy is relative to bcc W and bcc Mo."], "structure": {"cell": {"a": 6.304, "b": 8.923, "c": 8.923}, "sites": [["W", "2a", 0, 0, 0], ["W", "4c", 0.2502, 0, 0.2508], ["Mo", "2a", 0, 0, 0.5009], ["Mo", "2b", 0.5, 0, 0.0002], ["Mo", "2b", 0.5, 0, 0.5007], ["Mo", "4c", 0.2502, 0, 0.7504], ["Mo", "4d", 0, 0.2497, 0.7505], ["Mo", "4e", 0.5, 0.2496, 0.7505], ["Mo", "8f", 0.2502, 0.2498, 0.5006]], "relaxed_in": "r²SCAN", "before_relaxation": {"source": "a calculated one from the Alexandria database", "space_group": "Amm2", "cell": {"a": 6.34, "b": 8.966, "c": 8.968}, "sites": [["W", "2a", 0, 0, 0], ["W", "4c", 0.2503, 0, 0.2509], ["Mo", "2a", 0, 0, 0.5011], ["Mo", "2b", 0.5, 0, 0.0002], ["Mo", "2b", 0.5, 0, 0.501], ["Mo", "4c", 0.2502, 0, 0.7504], ["Mo", "4d", 0, 0.2496, 0.7506], ["Mo", "4e", 0.5, 0.2495, 0.7506], ["Mo", "8f", 0.2503, 0.2497, 0.5006]]}}, "values": {"formation_energy_eV_per_atom": 0.0, "energy_above_hull_meV_per_atom": 3, "cohesive_energy_eV_per_atom": 6.07, "band_gap_eV": 0.0, "states_at_fermi_level_per_eV_per_atom": 0.48, "unenhanced_sommerfeld_coefficient_mJ_per_K2_per_mol_of_atoms": 1.14, "density_g_per_cm3": 11.9, "volume_Å3_per_atom": 15.68, "magnetic_order": "none", "formation_energy_with_spin_orbit_eV_per_atom": 0.004, "band_gap_with_spin_orbit_eV": 0.0, "states_at_fermi_level_with_spin_orbit_per_eV_per_atom": 0.49, "dimensions_of_bonding": 3, "is_polar": true, "nearest_neighbours_Å": {"Mo–Mo": 2.73, "W–Mo": 2.73}, "neighbours": {"W1": "12 Mo (6 at 2.73, 4 at 3.15 and 2 at 3.16 Å) and 2 W at 2.74 Å", "W2": "11 Mo (7 at 2.73, 2 at 3.15 and 2 at 3.16 Å) and 3 W (1 at 2.74 and 2 at 3.15 Å)", "Mo1, Mo3 and Mo6": "12 Mo (6 at 2.73 and 6 at 3.15 to 3.16 Å) and 2 W at 2.73 Å", "Mo2 and Mo5": "10 Mo (6 at 2.73 and 4 at 3.15 to 3.16 Å) and 4 W (2 at 2.73 and 2 at 3.15 to 3.16 Å)", "Mo4": "13 Mo (7 at 2.73, 4 at 3.15 and 2 at 3.16 Å) and 1 W at 2.73 Å", "Mo7": "11 Mo (7 at 2.73, 3 at 3.15 and 1 at 3.16 Å) and 3 W (1 at 2.73, 1 at 3.15 and 1 at 3.16 Å)"}, "lowest_mixture_of_other_formulas": [{"formula": "Mo", "share_of_atoms": 0.625}, {"formula": "WMo", "space_group": "Pm-3m", "share_of_atoms": 0.375, "formation_energy_eV_per_atom": -0.008, "structure_is_from": "OQMD"}], "energy_above_that_mixture_meV_per_atom": 3}, "notes_on_the_results": {"notes": ["No lower state came from starting with parallel spins."]}, "run_times": {"relaxation_and_ground_state": ["The learned potential PET-MAD, first guess at the structure, which DFT may not use (16 atoms): 14 s on 4 vCPUs (AMD EPYC).", "r²SCAN single point, 5 runs (16 atoms): from 36 s (128 k-points, light settings) to 59 s (128 k-points, spin-polarised, light settings) on 4 vCPUs, summing to 4.0 min.", "r²SCAN relaxation, 2 runs (16 atoms): 20 s (144 k-points, 5 steps) and 30 s (360 k-points, 4 steps) on 16 vCPUs.", "r²SCAN single point with band energies (16 atoms, 200 k-points, bands at 154 k-points): 69 s on 4 vCPUs (Intel Xeon 6975P-C).", "r²SCAN single point with density of states (16 atoms, 108 k-points, 864-point k-mesh for the density of states): 4.3 min on 4 vCPUs (AMD EPYC 7R43).", "r²SCAN+SOC single point with density of states (16 atoms, 108 k-points, 864-point k-mesh for the density of states): 2.5 min on 16 vCPUs (Intel Xeon).", "Together these used 91 vCPU-minutes."]}}